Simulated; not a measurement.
{"formula": "CaRuO3", "space_group": "R-3c", "property": "magnetic ground state among collinear orders", "method": {"name": "r²SCAN", "program": "dft", "known_error": "On oxides and halides that come out as metals without a U in our tests, it told rightly whether a magnet has a net moment or is an antiferromagnet in 25 of 44, and gave moments to 32 of 38 that have no magnetic order. Its competing phases and elements may have used any of our builds. Put on one zero, their energies agreed within 0.13 meV per atom in nine of ten, but about one magnetic run in fifty ended in another state."}, "notes": ["The moments are spins alone, and a site's is that within a sphere whose radius is about 0.4 of its atom's shortest bond. That holds only a third to three quarters of a 4d or 5d ion's spin.", "Without a U, r²SCAN can turn an insulating oxide or halide with moments into a metal.", "r²SCAN can give a metal moments that are too large, or that the real one lacks, and can choose the wrong order."], "caution": "Some of these results are doubtful; see the notes after them.", "values": {"magnetic_order": "ferromagnetic", "kind_of_order_is_decided_in_this_method": true, "net_moment_μB_per_formula_unit": 2.0, "magnetisation_T": 0.41, "site_moments_μB": {"Ru": 1.14, "O": 0.16}, "spin_polarisation_at_fermi_level_percent": -100, "whole_band_gap_of_the_insulating_spin_eV": 1.32, "list_of_orders": [{"order": "parallel spins", "energy_meV_per_magnetic_atom": 0}, {"order": "spins opposed in 1/6 of the Ru–Ru pairs at 3.85 Å and 1/3 at 5.38 Å", "energy_meV_per_magnetic_atom": 26}, {"order": "spins opposed in 1/3 of the Ru–Ru pairs at 3.85 Å and 2/3 at 5.38 Å", "energy_meV_per_magnetic_atom": 54}, {"order": "spins opposed in half of the Ru–Ru pairs at 3.85 Å and all at 5.38 Å", "energy_meV_per_magnetic_atom": 80}, {"order": "spins opposed in all of the Ru–Ru pairs at 3.85 Å and none at 5.38 Å", "energy_meV_per_magnetic_atom": 193}]}, "structure": {"cell": {"a": 5.515, "c": 13.002}, "sites": [["Ca", "6a", 0, 0, 0.25], ["Ru", "6b", 0, 0, 0], ["O", "18e", 0.4154, 0, 0.25]], "relaxed_in": "r²SCAN", "starting_structure": "a calculated one from the Open Quantum Materials Database"}, "ground_state": {"method": "r²SCAN", "program": "dft", "energy_above_hull_meV_per_atom": 30}, "notes_on_the_results": {"notes": ["By their coarse meshes of k-points, the list's energies can be several meV off.", "The polarisation is averaged over about 0.1 eV, and is negative since it favours the minority spin.", "The crystal lies 30 meV per atom above another structure of this formula, a measured one (COD 1533864) in space group Pnma.", "The pairs that O bridges at over 140° are Ru–O–Ru at 3.85 Å (153°).", "This is the lowest state found from eight collinear starts. The list's distances and energies, per Ru, are from rougher runs with fewer k-points, on the structure relaxed from parallel spins. With the two compared states relaxed and with the full k-points, the best other state of short period (spins opposed in 1/3 of the pairs at 3.85 Å and 2/3 at 5.38 Å) lies 38 meV per Ru higher. An order that turns over less often, as with two layers up and two down, or unevenly, as with one spin in four, lies closer to parallel spins, at +23 meV per Ru with the full k-points, but isn't counted as the best other state. The list leaves out further states, from +86 up.", "The best other state, which lay at +54 meV per Ru in the rougher runs, has relaxed into a structure that differs from the ground state's by a strain of up to 2.6% and shifts of up to 0.34 Å. A start with parallel spins that is relaxed from there reaches no clearly lower form.", "The Ru ions lie on a symmetry axis and, by a rough count from the net moment, may have their d level partly filled, and no run started from a Jahn–Teller distortion that alternates from ion to ion. So r²SCAN could have missed a gap that needs such a distortion, or an order of the orbitals or charges.", "It is a half-metal, with its gap in the majority spin.", "The ground state leaves out spin–orbit coupling, which is strong on Ru, and can change or remove the moments, and with them the order and any gap."]}}